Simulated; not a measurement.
{"formula": "MgRuTeO6", "space_group": "P4_2nm", "property": "relaxed structure and formation energy", "method": {"name": "r²SCAN", "program": "dft", "known_error": "On oxides and halides in our tests, it missed measured formation enthalpies by 0.07 eV per atom and volumes by 1% on average. Its competing phases and elements may have used any of our builds. Put on one zero, their energies agreed within 0.13 meV per atom in nine of ten, but about one magnetic run in fifty ended in another state."}, "notes": ["A learned potential took the relaxation's first steps, and DFT finished it. No distortion of lower symmetry was looked for, except any that an order of spins or orbitals brings, so the crystal may be unstable against one.", "The values with spin–orbit coupling rest on a further run, with no atom moved and the spins started along c. All the others leave it out.", "The hull is built from a list of measured and predicted phases of these elements, in the same method. Most of those were relaxed by a learned potential and then loosely by DFT, which in a few left the potential's cell as it was.", "In our tests the cohesive energies of 22 transition metals missed by 0.4 eV per atom on average, and a compound carries its elements' errors in proportion.", "A label such as O1 counts that element's sites, in the structure's order.", "The formation energy is relative to hcp Mg, hcp Ru, trigonal Te and O₂ molecules.", "Our list of phases has no other structure of this formula, so none was compared.", "Its gap is called direct or indirect in the zone of the magnetic cell, which is twice as large as the crystal's primitive cell and folds its bands.", "The magnetic orders were compared without spin–orbit coupling, which is strong on Ru, and can change which is lowest.", "r²SCAN can choose the wrong magnetic order, or give one to a crystal that really has none."], "caution": "Some of these results are doubtful; see the notes after them.", "values": {"formation_energy_eV_per_atom": -1.581, "energy_above_hull_meV_per_atom": 0, "cohesive_energy_eV_per_atom": 4.62, "band_gap_eV": 0.97, "gap_is_direct": false, "least_direct_gap_eV": 1.04, "density_g_per_cm3": 5.95, "volume_Å3_per_atom": 10.83, "magnetic_order": "antiferromagnetic", "kind_of_order_is_decided_in_this_method": true, "net_moment_μB_per_formula_unit": 0.0, "formation_energy_with_spin_orbit_eV_per_atom": -1.574, "band_gap_with_spin_orbit_eV": 0.96, "dimensions_of_bonding": 3, "is_polar": true, "nearest_neighbours_Å": {"Te–O": 1.94, "Ru–O": 1.97, "Mg–O": 2.02}, "neighbours": {"Mg": "6 O (4 at 2.02 and 2 at 2.06 Å) [MgO₆ octahedron, angles 77 to 101°]", "Ru": "6 O (4 at 1.97 and 2 at 2.02 Å) [RuO₆ octahedron, angles 77 to 101°]", "Te": "6 O (2 at 1.94, 2 at 1.95 and 2 at 1.97 Å) [TeO₆ octahedron, angles 77 to 100°]", "O1": "1 Te at 1.97 Å, 1 Ru at 1.97 Å and 1 Mg at 2.02 Å", "O2": "1 Te at 1.95 Å, 1 Ru at 1.97 Å and 1 Mg at 2.06 Å", "O3": "1 Te at 1.94 Å, 1 Mg at 2.02 Å and 1 Ru at 2.02 Å"}, "shortest_distances_of_other_pairs_Å": {"Mg–Ru": 3.07}, "lowest_mixture_of_other_formulas": [{"formula": "MgTeO4", "space_group": "P2/c", "share_of_atoms": 0.667, "formation_energy_eV_per_atom": -1.775, "structure_is_from": "the Materials Project"}, {"formula": "RuO2", "space_group": "P4_2/mnm", "share_of_atoms": 0.333, "formation_energy_eV_per_atom": -1.193, "structure_is_from": "the Materials Project"}], "energy_above_that_mixture_meV_per_atom": 0}, "structure": {"cell": {"a": 4.596, "c": 9.228}, "sites": [["Mg", "2a", 0, 0, 0], ["Ru", "2a", 0, 0, 0.3329], ["Te", "2a", 0, 0, 0.6661], ["O", "4c", 0.189, 0.189, 0.4996], ["O", "4c", 0.1971, 0.1971, 0.8248], ["O", "4c", 0.202, 0.202, 0.1661]], "relaxed_in": "r²SCAN", "before_relaxation": {"source": "a calculated one from the Alexandria database", "space_group": "P4_2nm", "cell": {"a": 4.663, "c": 9.355}, "sites": [["Mg", "2a", 0, 0, 0], ["Ru", "2a", 0, 0, 0.3332], ["Te", "2a", 0, 0, 0.6668], ["O", "4c", 0.1888, 0.1888, 0.4973], ["O", "4c", 0.1969, 0.1969, 0.8265], ["O", "4c", 0.1998, 0.1998, 0.1666]]}}, "notes_on_the_results": {"notes": ["Through its 6 O, Mg shares edges with 1 Ru and 1 Te, and corners with 4 Ru and 4 Te. Through its 6 O, Ru shares edges with 1 Mg and 1 Te, and corners with 4 Mg and 4 Te. Through its 6 O, Te shares edges with 1 Mg and 1 Ru, and corners with 4 Mg and 4 Ru.", "Without a U, the gap in r²SCAN of a compound with moments on an open d shell can be several times too narrow."]}, "run_times": {"relaxation_and_ground_state": ["The learned potential PET-MAD, first guess at the structure, which DFT may not use (18 atoms): 14 s on 4 vCPUs (AMD EPYC).", "r²SCAN single point, 8 runs (18 atoms): from 13 s (100 k-points, light settings) to 36 s (192 k-points, spin-polarised) on 4 vCPUs (AMD EPYC), summing to 3.3 min.", "r²SCAN single point, 8 runs (spin-polarised): from 17 s (36 atoms, 75 k-points, light settings) to 39 s (36 atoms, 100 k-points) on 16 vCPUs (AMD EPYC), summing to 3.1 min.", "r²SCAN relaxation, 2 runs (100 k-points, spin-polarised): 22 s (18 atoms, 7 steps) and 33 s (36 atoms, 5 steps) on 16 vCPUs (AMD EPYC).", "r²SCAN single point with band energies, 4 runs (36 atoms, spin-polarised): from 19 s (32 k-points, bands at 12 k-points) to 64 s (100 k-points, bands at 53 k-points) on 16 vCPUs (AMD EPYC), summing to 2.9 min.", "r²SCAN+SOC single point with band energies (36 atoms, 32 k-points, bands at 12 k-points): 3.3 min on 16 vCPUs (AMD EPYC).", "Together these used 2.9 vCPU-hours."]}}